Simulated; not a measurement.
{"formula": "InAl3As4", "space_group": "P-43m", "property": "point defect", "of": {"defect": "Mg on In's site"}, "method": {"name": "DD-RSH-CAM supercell at one k-point, with the atoms relaxed from where r²SCAN left them after a search in PBEsol, and corrected for its size, with r²SCAN's changes of energy in a larger supercell of 96 atoms", "program": "VASP 6.6.1, with our DFT code for the band gap and the permittivities, and pydefect 0.10.1 for the correction", "known_error": "Four deep acceptors' levels were 0.4 to 1.2 eV deeper than measured; those tests had no larger supercell and no relaxation in the hybrid."}, "notes": ["Charges from +1 to −1 were calculated, in a supercell of 48 atoms whose images lie 10.0 Å apart. There, at one mean-value k-point, away from Γ, VASP relaxed six defect structures with PBEsol, and then, with r²SCAN, the best at each charge that the defect held. A relaxation stops, often at its first step in the second functional, once it is predicted to gain under 4 meV more in the first or 8 meV in the second, and that gain is counted. One that runs out of steps may have up to 50 meV left. The size correction (after Kumagai and Oba) uses a static permittivity of 11.2.", "Only the nearest neighbours are listed, so longer bonds may be left out.", "The remaining notes are on the crystal's structure and ground state.", "The gap in r²SCAN is typically 20 to 30% too narrow, by our tests."], "caution": "Some of these results are doubtful; see the notes after them.", "structure": {"cell": {"a": 5.78}, "sites": [["In", "1a", 0, 0, 0], ["Al", "3c", 0, 0.5, 0.5], ["As", "4e", 0.2606, 0.2606, 0.2606]], "relaxed_in": "r²SCAN", "starting_structure": "an ordered model of a disordered alloy, made by putting other elements into a structure from the Materials Project or the Crystallography Open Database and relaxing it with the learned potential PET-OMat"}, "values": {"host_band_gap_eV": 2.29, "stable_charges": [0, -1], "transition_levels": [{"charges": "0/-1", "above_valence_band_eV": null, "below_conduction_band_eV": null}]}, "ground_state": {"method": "r²SCAN", "program": "our DFT code", "energy_above_hull_meV_per_atom": 11, "magnetic_order": "none"}, "notes_on_the_results": {"notes": ["VASP then relaxed the perfect cell and two of the defect's structures in DD-RSH-CAM, on the same lattice. The perfect cell's atoms hardly moved. The valence-band top is the perfect cell's highest level, moved by r²SCAN's step from its k-point to the true top, and the gap of 2.3 eV is DD-RSH-CAM's by our DFT code. DD-RSH-CAM's share of exact exchange falls from 100% at short range to 11% at long range, which is the inverse of the crystal's electronic permittivity, and is half way between at 0.4 Å.", "A carrier is widely spread in the hybrid. In so small a cell its exchange with itself and the size correction then make its level too deep, so that isn't settled. In our tests such acceptors came out 0.15 to 0.35 eV deeper than measured.", "With r²SCAN, VASP also relaxed the states that are stable or nearly so in a larger supercell, of 96 atoms whose images lie 14.2 Å apart, and corrected them likewise. That changed their energies by 0.00 eV at −1. DD-RSH-CAM wasn't run in that cell, and its energies at those charges are given the same changes.", "As the Fermi level rises through the gap, the defect's charge goes from 0 to −1. (0/−1) isn't settled, and came out 0.10 eV above the valence-band top and 2.19 eV below the conduction-band bottom. No positive state was found to be stable in the gap.", "Counting from the valence-band top, the study from r²SCAN's energies, in HSE06's gap of 2.2 eV, has (0/−1) shallow, about 0.087 eV from the valence-band top by a hydrogen-like model.", "At a charge of −1, it has 4 As at 2.55 Å, where In had 4 As at 2.61 Å. At a charge of 0, with one unpaired electron and 43% of the atoms' spin on one As, it has 4 As at 2.54 to 2.74 Å, where In had 4 As at 2.61 Å.", "The defect's own relaxation in DD-RSH-CAM gained 0.05 eV at 0 and 0.00 eV at −1. At a charge of 0 a carrier has a wide orbital, which in so small a cell gains up to 0.20 eV too much by exchange with itself, so it may be bound that much less."]}, "run_times": {"this_property": ["Our DFT code, r²SCAN DFPT permittivity and Born charges with their ground state (8 atoms, 5×5×5 k-mesh, further k-points of its own for the field's response): 25 s on 4 vCPUs (AMD EPYC).", "Our DFT code, RPA@r²SCAN dielectric matrix at one q-point with its ground state (8 atoms, 4 k-points, 805 empty bands, 150 eV screening cutoff): 10 s on 16 vCPUs (Intel Xeon).", "Our DFT code, DD-RSH-CAM single point (8 atoms, 54 k-points): 27 s on 16 vCPUs (Intel Xeon).", "Our DFT code, r²SCAN single point (8 atoms, 54 k-points): 5 s on 4 vCPUs (AMD EPYC).", "Our DFT code, HSE06 single point (8 atoms, 54 k-points): 14 s on 16 vCPUs (AMD EPYC).", "Our DFT code, r²SCAN single point with band energies (8 atoms, 5×5×5 k-mesh, bands at 4 k-points): 5 s on 4 vCPUs (AMD EPYC).", "Our DFT code, r²SCAN DFPT Γ-point phonons, permittivity and Born charges with their ground state (8 atoms, 5×5×5 k-mesh, further k-points of its own for the field's response): 29 s on 16 vCPUs (AMD EPYC).", "pydefect, finite-size charge corrections, 7 runs: 2 to 3 s each on 4 vCPUs (AMD EPYC), summing to 18 s.", "Its runs, timed or not, include those on the perfect crystal, and the semilocal search for the defect's structures."]}}